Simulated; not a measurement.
{"formula": "CsInMo2O8", "space_group": "P-3m1", "property": "phonon spectrum", "method": {"name": "harmonic phonons by finite displacements in r²SCAN", "program": "Our DFT code for the forces and phonopy 4.13 for the interpolation, with our own scripts for the force constants and sums", "known_error": "In our tests of r²SCAN, 11 of 136 crystals with a measured structure had an imaginary mode, and in 7 crystals whose lowest mode was at 20i to 73i cm⁻¹, VASP's lay within 9 cm⁻¹ of it."}, "notes": ["The force constants are from frozen waves at 4 distinct wavevectors, on a superlattice that is at least 11 Å across.", "The LO–TO splitting is from Born charges and ε∞ found by perturbation theory in our DFT code with r²SCAN.", "The zone's boundary is listed only where a wave doubles the cell.", "The dispersion's lines are in the reciprocal axes of the conventional cell, and run from Γ up to the wave that doubles the primitive cell. A point with * is interpolated, which is least sure for the lowest branches, and can make a real mode imaginary. At ζ = 0 the longitudinal modes have their shift for that direction.", "A negative frequency is an imaginary one.", "The remaining notes are on the crystal's structure and ground state.", "In a wide-gap oxide of Ti, V, Nb, Ta, Mo or W, the gap in r²SCAN is typically 0 to 15% below the measured edge of absorption, by our tests."], "caution": "Some of these results are doubtful; see the notes after them.", "structure": {"cell": {"a": 5.88, "c": 8.112}, "sites": [["Cs", "1a", 0, 0, 0], ["In", "1b", 0, 0, 0.5], ["Mo", "2d", "1/3", "2/3", 0.2744], ["O", "2d", "1/3", "2/3", 0.0622], ["O", "6i", 0.1673, 0.8327, 0.342]], "relaxed_in": "r²SCAN", "starting_structure": "a calculated one from the Open Quantum Materials Database"}, "values": {"has_imaginary_modes": true, "most_imaginary_frequency_cm-1": -34, "most_imaginary_at": "Γ", "highest_frequency_cm-1": 989, "optical_frequencies_at_gamma_cm-1": [-34, 48, 48, 51, 51, 83, 99, 121, 121, 143, 143, 149, 202, 202, 220, 288, 288, 317, 317, 331, 340, 345, 345, 364, 364, 800, 800, 848, 848, 898, 958, 975, 984], "frequencies_at_zone_boundary_cm-1": {"A": [-33, 21, 21, 32, 32, 39, 57, 57, 78, 99, 128, 128, 132, 132, 153, 210, 210, 226, 288, 288, 317, 317, 338, 338, 339, 357, 368, 368, 799, 799, 848, 848, 958, 965, 976, 984], "L": [-10, 46, 51, 54, 57, 70, 90, 109, 114, 130, 135, 139, 152, 160, 174, 202, 215, 220, 260, 279, 286, 307, 319, 328, 347, 361, 369, 371, 800, 848, 868, 902, 908, 965, 974, 983], "M": [29, 33, 36, 44, 56, 74, 95, 114, 116, 123, 127, 142, 154, 167, 174, 208, 210, 223, 261, 279, 286, 304, 322, 332, 340, 359, 367, 378, 801, 848, 862, 896, 917, 965, 973, 989]}, "dispersion_cm-1": {"(ζ, 0, 0)": {"ζ = 0": [-34, 0, 0, 0, 48, 48, 51, 54, 83, 99, 121, 130, 143, 143, 149, 202, 220, 235, 288, 295, 317, 317, 331, 340, 345, 345, 363, 364, 800, 800, 848, 898, 957, 958, 975, 984], "ζ = 1/4*": [25, 26, 31, 48, 54, 72, 78, 83, 92, 116, 130, 138, 142, 142, 154, 206, 220, 230, 276, 289, 303, 309, 325, 335, 342, 352, 366, 373, 800, 828, 848, 900, 933, 969, 973, 986], "ζ = 1/2": [29, 33, 36, 44, 56, 74, 95, 114, 116, 123, 127, 142, 154, 167, 174, 208, 210, 223, 261, 279, 286, 304, 322, 332, 340, 359, 367, 378, 801, 848, 862, 896, 917, 965, 973, 989]}, "(ζ, ζ, 0)": {"ζ = 0": [-34, 0, 0, 0, 48, 48, 51, 54, 83, 99, 121, 130, 143, 143, 149, 202, 220, 235, 288, 295, 317, 317, 331, 340, 345, 345, 363, 364, 800, 800, 848, 898, 957, 958, 975, 984], "ζ = 1/3*": [27, 45, 45, 71, 83, 83, 106, 106, 106, 125, 125, 136, 167, 167, 169, 209, 209, 214, 268, 284, 284, 292, 323, 323, 350, 360, 360, 379, 829, 829, 860, 906, 906, 968, 968, 989], "ζ = 1/2": [29, 33, 36, 44, 56, 74, 95, 114, 116, 123, 127, 142, 154, 167, 174, 208, 210, 223, 261, 279, 286, 304, 322, 332, 340, 359, 367, 378, 801, 848, 862, 896, 917, 965, 973, 989]}, "(0, 0, ζ)": {"ζ = 0": [-34, 0, 0, 0, 48, 48, 51, 51, 92, 99, 121, 121, 143, 143, 149, 202, 202, 228, 288, 288, 317, 317, 340, 345, 345, 355, 363, 363, 800, 800, 848, 848, 958, 964, 976, 984], "ζ = 1/4*": [-33, 18, 18, 25, 35, 35, 57, 57, 86, 99, 123, 123, 139, 139, 151, 206, 206, 227, 288, 288, 317, 317, 340, 341, 341, 356, 366, 366, 800, 800, 848, 848, 958, 965, 976, 984], "ζ = 1/2": [-33, 21, 21, 32, 32, 39, 57, 57, 78, 99, 128, 128, 132, 132, 153, 210, 210, 226, 288, 288, 317, 317, 338, 338, 339, 357, 368, 368, 799, 799, 848, 848, 958, 965, 976, 984]}}, "density_of_states": {"bin_width_cm-1": 50, "percent_of_modes": [9, 13, 14, 5, 8, 8, 11, 9, 0, 0, 0, 0, 0, 0, 0, 0, 6, 4, 4, 8], "percent_imaginary": 0.2}, "mean_frequency_cm-1": null, "zero_point_energy_meV_per_atom": null, "vibrational_entropy_J_per_K_mol_atoms": null, "isochoric_heat_capacity_J_per_K_mol_atoms": null}, "ground_state": {"method": "r²SCAN", "program": "our DFT code", "energy_above_hull_meV_per_atom": 0, "magnetic_order": "none"}, "notes_on_the_results": {"notes": ["There are imaginary modes at 3 of the 4 wavevectors that were calculated. The lowest calculated mode is 34i cm⁻¹ at Γ. It has 100% of its kinetic energy on O, and moves the atoms mostly perpendicular to c. O moves furthest. So the crystal would distort at 0 K, unless zero-point motion prevents it. Heat can make such a structure stable, which harmonic phonons can't show.", "The optical frequencies at Γ are without the shift of the longitudinal modes, which takes none above the highest.", "The sums over the modes don't count as values, since they need every mode to be real. With every imaginary mode, which is 0.2% of all, taken as a real one of the same size, the sums over the zone give a mean frequency of 349 cm⁻¹, a zero-point energy of 64.8 meV per atom, and at 298 K an entropy of 27.2 and a heat capacity of 19.1 J/(K·mol of atoms). The lowest gap in the spectrum runs from 175 to 202 cm⁻¹."]}, "run_times": {"this_property": ["Our DFT code, r²SCAN single point, 13 runs (12 atoms, 4×4×4 k-mesh): 20 to 55 s each on 4 vCPUs (Intel Xeon), summing to 6.8 min.", "Our DFT code, r²SCAN single point, 29 runs (24 atoms, 32 k-points): 10 to 25 s each on 16 vCPUs (Intel Xeon), summing to 7.4 min.", "Our DFT code, r²SCAN DFPT permittivity and Born charges with their ground state (12 atoms, 48 k-points, further k-points of its own for the field's response): 11 s on 16 vCPUs (Intel Xeon).", "phonopy, phonon spectrum and thermal properties from given force constants (12 atoms): 3 s on 4 vCPUs (AMD EPYC).", "phonopy, phonon density of states from given force constants (12 atoms): 3 s on 4 vCPUs (AMD EPYC).", "phonopy, phonon dispersion from given force constants (12 atoms): 1 s on 4 vCPUs (AMD EPYC).", "Together these used 2.5 vCPU-hours."]}}